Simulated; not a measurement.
{"material": "amorphous SiO₂/largely crystalline HfO₂ with an oxide layer of 75% Ag and 25% Mo", "family": "dipole layers between amorphous silica and largely crystalline hafnia", "design": {"dopant": "Mo", "codopant": "Ag", "share": 75}, "added_cations_1e14_per_cm2": {"Ag": 5.44, "Mo": 1.81}, "method": "Learned potentials made this structure. NEP89 quenched the two films, and PET-MAD relaxed them, and then, with every mass set to 25 u, melted the middle of the stack at 5000 K, held it at 3200 K for 4.5 ps, cooled it to 1400 K in 9 ps and then to 100 K, and relaxed it. r²SCAN at 500 eV (PAW, Γ point, dipole correction) then relaxed it for up to 12 steps, towards 0.12 eV/Å. Atoms tagged 0 stayed where the potentials put them, and those tagged 2 moved as one body. The undoped stacks' and crystalline oxides' values were calculated beforehand in the DFT code, with the same PAW files. A threshold shift is the vacuum step of a blank, which is the same stack with a layer of HfO₂, less this stack's.", "check_against_measurements": "This method missed its check: for six elements, differences between mean shifts were 0.32 V off, where 0.25 was allowed and predicting no change gives 0.44. That supports a large change's direction, and not its size. The other quantities are unchecked. No measured shift was compared for Ag. No measured shift was compared for Mo.", "limits": "There is no silicon channel, gate metal or fixed charge, and the layer was put at the interface by hand. The potentials have no explicit long-range electrostatics. PET-MAD's energies favour large dipoles more than r²SCAN's do, so it probably exaggerates differences between layers. The slab's free faces can set its gap. The melt's height is fixed by an assumed volume for each oxide, which the added thickness mostly repeats.", "note": "This is one small glass. Its step scatters from glass to glass by 0.6 to 1.2 V, depending on the layer, so only the mean of many is a prediction. A state's shares are as the DFT code divides it among the atoms, and another division would give other shares.", "zero_of_the_shifts": "The blank only adds HfO₂ to HfO₂, which should shift nothing, yet its vacuum step lies 0.26 ± 0.05 V from that of the stack with no layer, for an unknown cause. So the zero of these shifts is unsure by about that much, and those from the blank were mostly more negative than the measured ones.", "threshold_shift_of_all_cells_V": {"mean": -0.892, "standard_error": 0.084, "cells": 124, "mean_from_the_stack_with_no_layer": -0.617}, "r2SCAN": {"vacuum_step_hafnia_less_silica_eV": -2.903, "slab_gap_eV": 0.461, "highest_filled_state_shares": {"Si": 0.03, "O": 0.52, "Hf": 0.0, "Mo": 0.0, "Ag": 0.45}, "lowest_empty_state_shares": {"Si": 0.01, "O": 0.33, "Hf": 0.02, "Mo": 0.58, "Ag": 0.06}, "threshold_shift_V": 1.942, "largest_force_left_eV_per_angstrom": 0.234, "dopants": {"Ag": {"effective_coordination_number": 2.42, "oxygen_bond_angstrom": 2.178, "share_of_its_oxygens_on_Si": 0.78, "share_of_its_oxygens_on_Hf": 0.11}, "Mo": {"effective_coordination_number": 4.03, "oxygen_bond_angstrom": 1.819, "share_of_its_oxygens_on_Si": 0.12, "share_of_its_oxygens_on_Hf": 0.5}}, "Si_O_Si_bridges": 42, "oxygens_on_one_Si": 12, "O_O_bonds": 0}, "structure_from_the_learned_potentials": {"cell_angstrom": [10.5, 10.5, 29.0], "elements": "Si O Si O O Si Si O Si O O O O Si O Si O O O O Si O Si O O Si Si Si O O O O Si O O Si O O O Si O O O Si O Si O O O O O O O Si Si O O O O O O O Si Si Si O Si O O Si O O Hf Hf Hf Hf Hf O O O Hf Hf O Hf Hf O O O O O O Hf O O O O O O Hf Hf O Hf O O O O O O Hf O O O Hf O Hf O Hf Hf O O O O O Hf O Hf O O O O O Hf Hf O Hf Hf O O O O O O O O O O Mo O Ag Ag O Ag O Ag Ag O Ag O O O Mo", "tags": "11110010100100000000010111100001010100101010001010110011000111111111001122212222211122112112121211111212111212122212112122121212122112212111212211111111111111111", "positions_angstrom": [[6.796, 4.761, 8.943], [1.262, 5.256, 12.862], [3.504, 0.652, 10.59], [2.662, 3.555, 9.814], [0.617, 8.298, 5.666], [5.634, 7.336, 8.346], [0.361, 5.145, 11.55], [6.863, 6.361, 8.796], [2.131, 9.646, 15.576], [8.092, 10.269, 7.742], [0.619, 5.64, 5.801], [5.034, 7.604, 9.8], [3.835, 1.949, 5.175], [0.667, 4.243, 6.631], [4.625, 6.351, 7.52], [8.202, 0.136, 6.147], [4.425, 3.103, 7.417], [7.179, 9.641, 5.335], [0.771, 4.534, 8.23], [8.822, 2.155, 8.376], [4.677, 1.736, 8.255], [5.288, 4.336, 9.304], [8.435, 2.931, 7.009], [4.41, 9.915, 10.084], [4.362, 2.326, 15.005], [3.897, 4.584, 10.144], [3.93, 9.743, 13.062], [1.352, 7.004, 6.261], [7.817, 1.752, 6.024], [5.42, 7.312, 5.174], [9.778, 3.491, 6.309], [2.025, 0.34, 10.116], [3.579, 0.453, 5.818], [5.038, 4.955, 14.669], [2.006, 3.444, 6.199], [3.862, 8.457, 10.471], [9.753, 10.49, 5.667], [1.272, 7.04, 7.895], [2.734, 9.512, 14.103], [5.799, 8.831, 5.74], [3.827, 8.39, 12.093], [2.869, 7.014, 5.713], [3.581, 0.624, 12.208], [7.788, 0.97, 8.79], [6.238, 1.427, 8.579], [0.658, 9.84, 6.163], [7.672, 4.563, 10.329], [2.009, 0.063, 5.609], [0.625, 6.291, 10.417], [0.725, 9.852, 7.772], [10.021, 0.012, 9.974], [5.445, 9.834, 13.59], [3.978, 0.544, 7.396], [3.627, 3.347, 6.021], [10.157, 10.032, 16.831], [0.889, 1.95, 8.629], [5.976, 8.555, 7.333], [4.214, 4.76, 5.422], [7.401, 4.099, 7.532], [9.03, 0.672, 16.836], [0.32, 3.692, 10.717], [4.185, 1.842, 9.79], [7.908, 5.64, 11.548], [1.799, 6.799, 9.399], [1.168, 3.379, 9.329], [4.356, 4.642, 11.642], [0.772, 0.351, 9.093], [9.491, 8.78, 17.67], [4.566, 9.791, 5.257], [4.319, 6.324, 5.917], [8.375, 5.384, 15.443], [3.1, 5.889, 9.57], [6.904, 4.395, 22.294], [9.492, 2.642, 23.393], [4.241, 9.644, 23.386], [7.916, 7.783, 18.623], [9.494, 9.642, 23.39], [8.345, 0.895, 23.818], [5.495, 6.143, 21.81], [2.774, 6.144, 22.005], [1.658, 4.395, 22.297], [2.587, 4.429, 18.402], [2.704, 0.5, 16.265], [0.132, 2.474, 19.702], [9.491, 6.141, 23.392], [5.535, 4.398, 23.769], [6.645, 7.869, 20.192], [1.074, 4.395, 20.09], [0.285, 7.897, 23.759], [4.064, 2.862, 17.813], [9.022, 5.877, 18.567], [1.658, 7.895, 22.289], [6.838, 9.632, 18.299], [8.344, 4.395, 23.821], [4.005, 4.36, 19.921], [0.284, 4.39, 23.767], [7.484, 3.065, 14.144], [2.772, 4.358, 16.239], [7.846, 0.988, 18.45], [2.696, 0.932, 18.182], [7.722, 0.771, 10.395], [6.907, 7.89, 22.291], [0.465, 9.762, 15.47], [2.771, 2.647, 22.009], [6.601, 0.903, 20.196], [3.678, 9.602, 18.33], [1.386, 6.112, 18.175], [0.246, 2.637, 21.811], [5.24, 2.655, 19.694], [8.025, 6.141, 21.999], [1.426, 7.982, 19.95], [5.492, 2.653, 21.81], [6.908, 0.895, 22.291], [2.771, 9.646, 21.998], [0.055, 9.604, 19.746], [5.534, 0.896, 23.758], [5.23, 9.66, 19.686], [2.81, 7.721, 18.26], [8.345, 7.888, 23.818], [9.044, 3.072, 18.651], [8.02, 2.646, 22.004], [3.094, 7.898, 23.816], [4.122, 1.018, 19.727], [4.242, 2.646, 23.395], [0.861, 10.312, 17.97], [1.655, 0.894, 22.291], [9.349, 7.956, 20.076], [3.094, 0.893, 23.817], [6.592, 6.314, 18.127], [0.243, 9.646, 21.805], [5.535, 7.895, 23.762], [5.229, 6.136, 19.677], [7.575, 4.417, 18.137], [3.094, 4.398, 23.826], [4.243, 6.145, 23.395], [0.107, 6.277, 19.698], [5.494, 9.64, 21.802], [4.175, 7.827, 19.9], [9.357, 5.225, 12.146], [3.929, 6.055, 18.048], [0.25, 6.14, 21.812], [1.413, 0.818, 20.156], [0.285, 0.89, 23.765], [8.017, 9.642, 22.009], [6.95, 5.448, 12.897], [6.603, 2.5, 18.205], [4.418, 3.697, 15.951], [1.482, 2.655, 18.236], [8.972, 8.812, 10.54], [10.424, 5.53, 14.579], [6.662, 4.421, 19.995], [9.317, 2.038, 11.156], [6.331, 4.14, 16.462], [6.499, 0.489, 12.048], [6.608, 8.295, 12.586], [2.366, 8.228, 9.91], [3.35, 5.444, 13.297], [7.832, 7.194, 11.245], [2.399, 8.281, 16.412], [9.344, 0.729, 19.77], [7.022, 4.628, 14.563]]}, "structure_after_r2SCAN": {"cell_angstrom": [10.5, 10.5, 29.0], "elements": "Si O Si O O Si Si O Si O O O O Si O Si O O O O Si O Si O O Si Si Si O O O O Si O O Si O O O Si O O O Si O Si O O O O O O O Si Si O O O O O O O Si Si Si O Si O O Si O O Hf Hf Hf Hf Hf O O O Hf Hf O Hf Hf O O O O O O Hf O O O O O O Hf Hf O Hf O O O O O O Hf O O O Hf O Hf O Hf Hf O O O O O Hf O Hf O O O O O Hf Hf O Hf Hf O O O O O O O O O O Mo O Ag Ag O Ag O Ag Ag O Ag O O O Mo", "tags": "11110010100100000000010111100001010100101010001010110011000111111111001122212222211122112112121211111212111212122212112122121212122112212111212211111111111111111", "positions_angstrom": [[6.794, 4.758, 8.947], [1.116, 4.746, 12.941], [3.487, 0.646, 10.573], [2.582, 3.612, 10.012], [0.617, 8.298, 5.666], [5.634, 7.336, 8.346], [0.342, 5.018, 11.548], [6.863, 6.361, 8.796], [2.063, 9.54, 15.516], [8.092, 10.269, 7.742], [0.619, 5.64, 5.801], [5.042, 7.6, 9.803], [3.835, 1.949, 5.175], [0.667, 4.243, 6.631], [4.625, 6.351, 7.52], [8.202, 0.136, 6.147], [4.425, 3.103, 7.417], [7.179, 9.641, 5.335], [0.771, 4.534, 8.23], [8.822, 2.155, 8.376], [4.677, 1.736, 8.255], [5.297, 4.291, 9.309], [8.435, 2.931, 7.009], [4.416, 9.928, 10.07], [4.078, 1.996, 15.038], [3.892, 4.64, 10.087], [3.93, 9.792, 13.069], [1.352, 7.004, 6.261], [7.817, 1.752, 6.024], [5.42, 7.312, 5.174], [9.778, 3.491, 6.309], [2.01, 0.272, 10.146], [3.579, 0.453, 5.818], [4.931, 4.46, 14.383], [2.006, 3.444, 6.199], [3.896, 8.463, 10.487], [9.753, 10.49, 5.667], [1.272, 7.04, 7.895], [2.688, 9.512, 14.056], [5.799, 8.831, 5.74], [3.892, 8.45, 12.105], [2.869, 7.014, 5.713], [3.59, 0.66, 12.196], [7.788, 0.97, 8.79], [6.238, 1.427, 8.579], [0.658, 9.84, 6.163], [7.648, 4.566, 10.357], [2.009, 0.063, 5.609], [0.809, 6.179, 10.514], [0.725, 9.852, 7.772], [10.027, -0.102, 9.992], [5.405, 9.92, 13.695], [3.978, 0.544, 7.396], [3.627, 3.347, 6.021], [10.081, 9.891, 16.764], [0.916, 1.92, 8.676], [5.976, 8.555, 7.333], [4.214, 4.76, 5.422], [7.401, 4.099, 7.532], [8.942, 0.52, 16.764], [0.157, 3.636, 10.649], [4.11, 1.863, 9.762], [7.867, 5.605, 11.596], [1.84, 6.756, 9.375], [1.143, 3.372, 9.346], [4.354, 5.003, 11.547], [0.762, 0.308, 9.114], [9.427, 8.632, 17.611], [4.566, 9.791, 5.257], [4.319, 6.324, 5.917], [8.276, 4.558, 15.793], [3.117, 5.82, 9.305], [6.797, 4.267, 22.217], [9.384, 2.514, 23.316], [4.134, 9.516, 23.308], [7.826, 7.65, 18.552], [9.386, 9.514, 23.313], [8.237, 0.768, 23.741], [5.388, 6.015, 21.732], [2.666, 6.016, 21.928], [1.55, 4.267, 22.219], [2.47, 4.294, 18.336], [2.591, 0.375, 16.266], [0.006, 2.339, 19.627], [9.383, 6.013, 23.315], [5.428, 4.27, 23.692], [6.565, 7.713, 20.122], [0.955, 4.271, 20.027], [0.178, 7.769, 23.682], [3.903, 2.681, 17.77], [8.925, 5.734, 18.52], [1.55, 7.767, 22.212], [6.759, 9.5, 18.253], [8.236, 4.267, 23.743], [3.907, 4.224, 19.85], [0.177, 4.262, 23.689], [7.103, 2.589, 14.146], [2.541, 4.202, 16.244], [7.76, 0.874, 18.365], [2.612, 0.829, 18.159], [7.72, 0.72, 10.382], [6.799, 7.762, 22.213], [0.396, 9.629, 15.409], [2.663, 2.519, 21.932], [6.529, 0.807, 20.114], [3.594, 9.484, 18.29], [1.296, 6.009, 18.127], [0.139, 2.509, 21.733], [5.174, 2.551, 19.58], [7.918, 6.013, 21.922], [1.338, 7.866, 19.897], [5.385, 2.525, 21.732], [6.801, 0.767, 22.214], [2.663, 9.518, 21.92], [-0.042, 9.467, 19.664], [5.426, 0.768, 23.68], [5.141, 9.536, 19.606], [2.735, 7.591, 18.19], [8.237, 7.76, 23.741], [8.926, 2.917, 18.577], [7.913, 2.519, 21.927], [2.987, 7.771, 23.739], [4.058, 0.89, 19.699], [4.134, 2.518, 23.318], [0.756, 10.201, 17.918], [1.548, 0.767, 22.214], [9.25, 7.83, 20.014], [2.987, 0.765, 23.739], [6.524, 6.179, 18.014], [0.136, 9.518, 21.728], [5.428, 7.767, 23.684], [5.165, 5.971, 19.572], [7.533, 4.285, 17.866], [2.986, 4.27, 23.749], [4.136, 6.017, 23.318], [0.006, 6.154, 19.62], [5.386, 9.513, 21.725], [4.11, 7.686, 19.815], [9.379, 5.384, 12.109], [3.835, 5.919, 17.98], [0.143, 6.012, 21.735], [1.315, 0.689, 20.098], [0.177, 0.762, 23.687], [7.91, 9.514, 21.931], [7.131, 5.13, 13.052], [6.521, 2.375, 18.059], [4.157, 3.468, 15.818], [1.351, 2.519, 18.194], [8.77, 8.798, 10.614], [10.161, 4.632, 14.576], [6.553, 4.283, 19.909], [9.455, 1.792, 11.257], [5.977, 4.061, 16.418], [6.542, 0.499, 12.087], [6.548, 8.346, 12.751], [2.41, 8.154, 9.955], [3.183, 4.68, 13.243], [7.591, 7.149, 11.402], [2.351, 8.176, 16.349], [9.245, 0.587, 19.698], [6.858, 4.187, 14.585]]}, "run_times": ["melt and quench of 2 cells with the learned potential PET-MAD, 64 runs (161 atoms): 1,907 to 6,423 s each on 4 vCPUs (AMD EPYC, Intel Xeon).", "r²SCAN relaxation, 124 runs (161 atoms): 119 to 1,151 s each on 16 vCPUs (AMD EPYC, Intel Xeon).", "HSE06 single point, 4 runs (161 atoms): 482 to 932 s each on 16 vCPUs (AMD EPYC, Intel Xeon)."]}